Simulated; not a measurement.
{"property": "capture of carriers at a defect's level", "host": "α-Al₂O₃", "formula": "Al2O3", "space_group": "R-3c", "defect": "Si on a site of Al next to an interstitial H", "symbol": "Si_Al–H_i", "level": "(+1/0)", "method": "Every value is calculated by DFT, and not measured, in our plane-wave PAW DFT code. Each is under its method's name: the screened hybrid HSE06; DD-r²SCAN, which is r²SCAN with a share of 1/ε∞ = 0.322 of unscreened exact exchange; the middle-range hybrid HISS; or plain r²SCAN, whose gap is too narrow. The cell has 190 sites, on r²SCAN's lattice, with one mean-value k-point and smooth cutoffs centred on 510 eV (HSE06 and HISS) and 540 eV (DD-r²SCAN and r²SCAN). Each charge's start came from a search of many sites, shapes and spins in r²SCAN and HSE06, on an earlier build. HSE06 relaxed those starts. To find two states that a downhill path joins, one charge's structure is then given the other charge and relaxed. Each method relaxed both states at those spins, and followed each along the line through the minima, with closed shells kept unpolarised. Lower electronic states were searched for at both minima's structures, and not at the other points. The points take a looser SCF tolerance than the default, which moved a test's energy by under 0.2 meV. Where the carrier leaves its orbital on the defect, the difference of the two curves is extended as a straight line. Levels have Kumagai and Oba's correction (Phys. Rev. B 89, 195205), and count from that method's own band edges. The ions beyond the cell are added, as a second vibration that a point charge displaces, to the relaxation energies, Huang–Rhys factors, light, barriers and cross-sections. Cross-sections follow Alkauskas, Yan and Van de Walle (Phys. Rev. B 90, 075202), on each method's anharmonic curves. All take HSE06's electron–phonon coupling with the bands within 26 meV of the edge, uncorrected for the cell's charge, and a point charge's Sommerfeld factor at HSE06's harmonic mean mass. That analysis is by our own code. There is no spin–orbit coupling, dispersion term, vibrational entropy or narrowing of the gap by vibrations.", "lab_check": {"result": "This kind missed most of the marks that were set before it was compared with measurements. Only its levels passed. The figures are HSE06's, mostly for Si, Ge and GaN, and no gate oxide or silicon nitride was checked.", "levels": "Passed in HSE06 and DD-r²SCAN, and missed in the other two. 55 of 57 were found, and missed by 0.13 eV on average (10% of the gap), and by up to 0.67. DD-r²SCAN's missed by 0.13, HISS's by 0.18 and r²SCAN's by 0.28. Differences within a host missed by 0.14 eV, which is 90% of their mean size, though those over 0.2 eV had the right sign in 93% of pairs. The only three in oxides (Ga₂O₃ and ZnO) were all about 0.4 eV too shallow (34 to 71% of their depth). HSE06's gaps of GaN and AlN are 8% too narrow, and the other hybrids' 5 to 16% too wide. Oxides' gaps may be further off.", "relaxation_energies": "Missed. 20 were too large by 0.17 eV on average (53% of the measured mean), as an offset and not a factor, and the other hybrids' were larger still. In GaN about 0.07 eV of that comes from how the measured ones are defined. Changes within a host were good to 28%, and those over 0.1 eV had the right sign in 96% of pairs. Ten phonon energies were 37% too low, largely as they leave out the ions beyond the cell.", "light": "Missed. All 16 energies were too low, by 0.45 eV on average (17%; DD-r²SCAN's missed by 12% and HISS's by 11%) and by up to 1.3 in ZnO, though changes over 0.2 eV within a host all had the right sign. Ten widths in GaN were within 11% on average, but their order was unreliable.", "cross_sections": "Missed badly. 30 of 44 got a value. The 16 that release under three times their relaxation energy were off by a median factor of 10, and by up to 10⁵. The other 14 were off by a median factor of about 6,000, and by up to 10¹⁰ or more, nearly all too low, as were all 7 at attractive centres.", "barriers": "Missed. The cross-sections' own had a value for only 11, which missed by 0.02 eV on average, or as much as their size. Of the 16 classical barriers on the curves, 8 were under 0.1 eV, and the rest were 0.12 to 2.3 eV. So a high barrier or a small cross-section here doesn't show that the real capture is slow."}, "known_error": "A random sample, of 69 levels of 25 defects, was repeated in HSE06 in a cell about twice as large, at one k-point. In gaps over 2 eV the levels moved by 0.3% of the gap on average, the relaxation energies by 1.5% of their mean and the barriers by 5% of theirs. In narrower gaps those were 1.3%, 7% and 27%, the last mostly in a few cases. Cross-sections typically moved under twofold, but at worst by over 10⁵ (in Ge). By the later, fuller set of those repeats, about one in nine distances between the minima, and one in seven Huang–Rhys factors, moved by 10% or more. Searching 26 crossings in all coordinates changed their barriers by about 20% of their mean, and lowered 5 by over 0.1 eV. In a small cell, VASP's HSE06 repeated 172 sums of the two relaxation energies to 0.3% of their mean in the wider gaps, and to 0.5% in the narrower. In one more it ended in another electronic state, and was 55% higher. A barrier that rests on an extended curve is rough. Searching 61 defects again, with three times the random moves, found a lower state at 7 of their 183 stable charges (4%).", "definitions": "Q is the mass-weighted distance along the straight line from the higher charge's minimum (x = 0) to the lower's (x = 1). A charge's relaxation energy is its energy at the other's structure above its own minimum. Its phonon energy is from the cell's curvature along Q about that minimum, and its Huang–Rhys factor counts the phonons in its relaxation. A barrier on the curves is the least classical energy at which the two states meet, with the carrier at its band's edge. Tunnelling or a crossing off the line can make a real activation energy far lower, and a repulsive centre's field adds to it. Marcus's is (released − λ)²/4λ, for the mean relaxation energy λ, where the two are within twofold. A capture is inverted if it releases more than the final charge's relaxation energy. Light's energies are vertical ones, between the level and that band's edge. They're given where they lie in the gap and both charges keep the carrier on the defect, and don't show that it glows. A width is at half height, for a Gaussian. It takes one vibration along the line for all those in the cell, and so is narrower than they would give wherever soft and stiff ones both take part. A cross-section is for direct capture by many phonons alone, into one final structure, and is the coefficient over √(3kT/m), with the density-of-states mass. It leaves out capture through excited or hydrogen-like states, other vibrations, Auger capture and light, so a real one can be far larger. The carrier is taken to be in its band, though many oxides trap holes by themselves. A host's atom between the sites, with an empty site beside it, has sometimes just swung aside by about 1 Å, with its bonds whole. A small v is a vacancy.", "notes_with_values_in_HSE06_unless_they_name_another_method": ["Some of these results are doubtful; see the notes after them."], "band_gap_eV": {"HSE06": 8.11, "DD-r²SCAN": 10.15, "HISS": 9.45, "r²SCAN": 7.15}, "level_above_valence_band_eV": {"HSE06": 4.49, "DD-r²SCAN": 5.64, "HISS": 5.15, "r²SCAN": 3.75}, "distance_between_the_minima_u½Å": {"HSE06": 2.53, "DD-r²SCAN": 2.63, "HISS": 2.64, "r²SCAN": 2.52}, "longest_move_of_an_atom_Å": {"HSE06": 0.28, "DD-r²SCAN": 0.3, "HISS": 0.3, "r²SCAN": 0.28}, "part_of_each_relaxation_energy_from_ions_beyond_the_cell_eV": 0.39, "states": [{"charge": 1, "net_spin_μB": 1, "structure_in_HSE06": "One H lies between the sites, with 2 Al at 1.91 to 1.96 Å and 6 O at 2.01 to 2.06 Å. One Si lies on a 6-fold site of Al, with 6 O at 1.76 to 1.88 Å. Those two atoms are 3.61 Å apart.", "relaxation_energy_eV": {"HSE06": 2.44, "DD-r²SCAN": 2.69, "HISS": 2.7, "r²SCAN": 2.36}, "phonon_energy_meV": {"HSE06": 53, "DD-r²SCAN": 54, "HISS": 54, "r²SCAN": 53}, "Huang_Rhys_factor": {"HSE06": 42.0, "DD-r²SCAN": 46.0, "HISS": 47.0, "r²SCAN": 41.0}}, {"charge": 0, "net_spin_μB": 0, "structure_in_HSE06": "One H lies between the sites, with 2 Al at 1.64 to 1.68 Å. One Si lies on a 6-fold site of Al, with 6 O at 1.75 to 1.91 Å. Those two atoms are 3.60 Å apart.", "relaxation_energy_eV": {"HSE06": 2.38, "DD-r²SCAN": 2.58, "HISS": 2.61, "r²SCAN": 2.34}, "phonon_energy_meV": {"HSE06": 54, "DD-r²SCAN": 54, "HISS": 54, "r²SCAN": 54}, "Huang_Rhys_factor": {"HSE06": 40.0, "DD-r²SCAN": 44.0, "HISS": 44.0, "r²SCAN": 40.0}}], "electron_capture": {"reaction": "Si_Al–H_i(+1) + e⁻ → Si_Al–H_i(0)", "centre": "attractive", "energy_released_eV": {"HSE06": 3.62, "DD-r²SCAN": 4.51, "HISS": 4.29, "r²SCAN": 3.4}, "Marcus's_barrier_eV": {"HSE06": 0.15, "DD-r²SCAN": 0.33, "HISS": 0.25, "r²SCAN": 0.12}, "emitted_light_eV": {"HSE06": 1.24, "DD-r²SCAN": 1.93, "HISS": 1.68, "r²SCAN": 1.06}, "its_width_at_0_K_eV": {"HSE06": 0.84, "DD-r²SCAN": 0.88, "HISS": 0.89, "r²SCAN": 0.82}, "absorbed_light_that_frees_the_carrier_eV": {"HSE06": 6.06, "DD-r²SCAN": 7.2, "HISS": 7.0, "r²SCAN": 5.76}, "doubts_on_the_cross_section": "An attractive centre often captures much faster through its hydrogen-like states.", "direct_multiphonon_cross_section_at_300_K_cm²": {"HSE06": 9.8e-15, "DD-r²SCAN": 6.6e-17, "HISS": 6.7e-16, "r²SCAN": 2.6e-14}, "its_range_among_the_hybrids_in_decades": 2.2, "in_HSE06": {"coupling_eV_per_u½Å": 0.12, "coupling_taken_at": "Si_Al–H_i(0)", "Sommerfeld_factor_at_300_K": 10.0, "coefficient_at_300_K_cm³_per_s": 1.8e-07, "cross_section_cm²": {"150 K": 1.1e-14, "450 K": 1.3e-14}, "its_activation_energy_near_300_K_eV": 0.01}}, "hole_capture": {"reaction": "Si_Al–H_i(0) + h⁺ → Si_Al–H_i(+1)", "centre": "neutral", "energy_released_eV": {"HSE06": 4.49, "DD-r²SCAN": 5.64, "HISS": 5.15, "r²SCAN": 3.75}, "barrier_rests_on_an_extended_curve_in": "r²SCAN", "Marcus's_barrier_eV": {"HSE06": 0.45, "DD-r²SCAN": 0.86, "HISS": 0.59, "r²SCAN": 0.21}, "emitted_light_eV": {"HSE06": 2.05, "DD-r²SCAN": 2.95, "HISS": 2.45, "r²SCAN": 1.39}, "its_width_at_0_K_eV": {"HSE06": 0.88, "DD-r²SCAN": 0.93, "HISS": 0.93, "r²SCAN": 0.84}, "absorbed_light_that_frees_the_carrier_eV": {"HSE06": 6.87, "DD-r²SCAN": 8.22, "HISS": 7.76, "r²SCAN": 6.09}, "doubts_on_the_cross_section": "The coupling along the line is very weak, as it is where symmetry forbids it, so other vibrations, or a band just past the edge, may carry the capture.", "direct_multiphonon_cross_section_at_300_K_cm²": {"HSE06": 8e-23, "DD-r²SCAN": "under 1e-24", "HISS": 5.6e-24, "r²SCAN": 1.2e-20}, "in_HSE06": {"coupling_eV_per_u½Å": 0.0005, "coupling_taken_at": "Si_Al–H_i(+1)", "Sommerfeld_factor_at_300_K": 1.0, "coefficient_at_300_K_cm³_per_s": 6.4e-16, "cross_section_cm²": {"150 K": 3.9e-23, "450 K": 2.7e-22}, "its_activation_energy_near_300_K_eV": 0.06}}, "agreement_between_methods": {"the_level_lies": {"in the gap's upper half": "HSE06, DD-r²SCAN, HISS and r²SCAN"}, "the_lower_barrier_on_the_curves_is": {"the electron's": "HSE06, DD-r²SCAN, HISS and r²SCAN"}, "the_electron's_capture_is": {"inverted": "HSE06, DD-r²SCAN, HISS and r²SCAN"}, "the_hole's_capture_is": {"inverted": "HSE06, DD-r²SCAN, HISS and r²SCAN"}, "range_of_λ_among_the_hybrids_as_percent_of_its_mean": 10}, "atoms_in_HSE06": {"orbital_that_takes_the_carrier": "By Löwdin's projections at x = 0.5 and one k-point, which can make like atoms differ, it has 50% on H1 (mostly s), 6% on O7 (mostly p), 6% on O8 (mostly p), 6% on O9 (mostly p), 5% on O10 (mostly p) and 5% on O11 (mostly p), and 1% on the half of the atoms that is furthest from the defect.", "bonds_and_near_distances_that_change_most_Å_from_+1_to_0": ["Al2–H1 1.959 → 1.680", "Al1–H1 1.910 → 1.636", "Al1–O3 2.003 → 2.221", "Al2–O14 1.960 → 2.149", "Al1–O12 1.958 → 2.141", "Al2–O13 1.955 → 2.137"], "columns": "atom | place at x = 0, in Å from the defect's middle | move to x = 1, in Å | moments at x = 0 and 1, in μB | Bader charges likewise", "nearest_atoms": ["H1 | 1.19 -0.69 -1.17 | -0.04 -0.01 -0.01 | 0.41 0.00 | -0.08 -0.78", "Si1 | -1.19 0.69 1.17 | 0.01 -0.01 0.02 | 0.00 0.00 | 3.30 3.30", "O1 | -1.89 2.07 2.00 | 0.00 0.00 0.01 | 0.00 0.00 | -1.71 -1.71", "O2 | -2.04 -0.60 2.01 | -0.02 0.01 0.02 | 0.00 0.00 | -1.71 -1.71", "O3 | 0.36 0.61 2.00 | -0.01 0.01 0.01 | 0.00 0.00 | -1.71 -1.70", "O4 | -0.52 -0.53 -0.04 | -0.09 0.01 0.03 | 0.05 0.00 | -1.70 -1.72", "O5 | -2.60 0.70 -0.06 | -0.03 0.02 0.01 | 0.00 0.00 | -1.71 -1.71", "O6 | -0.48 1.91 -0.07 | 0.00 0.01 0.01 | 0.00 0.00 | -1.71 -1.71", "Al1 | 1.22 -0.69 0.74 | 0.01 -0.01 -0.28 | 0.07 0.00 | 2.58 2.57", "Al2 | 1.20 -0.69 -3.13 | -0.01 -0.01 0.27 | 0.06 0.00 | 2.59 2.57", "O7 | 0.26 -2.08 -2.28 | -0.05 -0.10 -0.04 | 0.07 0.00 | -1.71 -1.73", "O8 | 1.96 -2.20 -0.07 | 0.06 -0.10 0.02 | 0.07 0.00 | -1.71 -1.73", "O9 | 2.13 0.73 -0.07 | 0.05 0.08 0.02 | 0.07 0.00 | -1.71 -1.73", "O10 | 0.45 0.83 -2.29 | -0.05 0.09 -0.02 | 0.06 0.00 | -1.71 -1.73", "O11 | 2.89 -0.79 -2.29 | 0.09 0.00 -0.02 | 0.06 0.00 | -1.71 -1.73", "O12 | 0.48 -1.93 2.06 | -0.01 -0.01 -0.03 | 0.00 0.00 | -1.72 -1.72", "O13 | 1.93 -1.94 -4.44 | 0.00 -0.01 0.02 | 0.00 0.00 | -1.72 -1.72", "O14 | 1.93 0.58 -4.44 | 0.01 0.00 0.02 | 0.00 0.00 | -1.72 -1.72"]}, "curves_in_HSE06": {"columns": "x | Q in u½Å | the cell's energy in eV above its own minimum, of Si_Al–H_i(+1) | of Si_Al–H_i(0). Brackets mark a point that the curve leaves out, as one charge's electrons are changing their state there or before it, and a dash one that wasn't obtained.", "points": ["-1.07 | -2.70 | 2.606 | (6.895)", "-0.79 | -2.00 | 1.406 | (5.472)", "-0.52 | -1.32 | 0.606 | 4.202", "-0.26 | -0.65 | 0.145 | 3.023", "0.00 | 0.00 | 0.000 | 1.990", "0.25 | 0.63 | 0.133 | 1.154", "0.50 | 1.26 | 0.524 | 0.527", "0.75 | 1.89 | 1.164 | 0.135", "1.00 | 2.53 | 2.044 | 0.000", "1.26 | 3.17 | 3.181 | 0.151", "1.51 | 3.81 | 4.497 | 0.615", "1.76 | 4.44 | (5.885) | 1.418", "2.01 | 5.07 | – | 2.624"]}, "host_crystal": {"primitive_cell_Å": ["-4.7596 0.0000 0.0000", "2.3798 -4.1219 0.0000", "-2.3798 1.3740 4.3321"], "supercell_matrix": [[-2, -3, -1], [0, 2, -1], [3, 0, -1]], "nearest_image_Å": 12.7, "means_over_directions_in_r²SCAN": {"optical_permittivity": 3.1, "static_permittivity": 10.1, "mean_longitudinal_optical_phonon_meV": 108}, "masses_of_one_band_and_valley_in_HSE06": {"electron": {"density_of_states": 0.38, "harmonic_mean": 0.38}, "hole": {"density_of_states": 2.1, "harmonic_mean": 0.9}}}, "notes_on_the_results": {"notes_with_values_in_HSE06_unless_they_name_another_method": ["Si_Al–H_i(+1) is never the lowest charge (a negative U), by at least 0.65 eV: +2 and 0 are equal at 5.04 eV from the valence band's edge.", "This Si_Al–H_i(0) lies 0.10 eV above the lowest that was found at that charge, and so is metastable. The level between the two charges' lowest states is at 4.39 eV from the valence band's edge."]}, "run_times": ["HSE06 relaxation and search for lower electronic states in our DFT code, 4 runs (191 atoms): 19 to 24 s each on one H100.", "HSE06 in our DFT code: both charges' relaxations, the points of both curves, and the searches for lower electronic states (191 atoms): 134 s on one H100.", "HSE06 relaxation of the perfect supercell, and band edges in the primitive cell, in our DFT code (190 atoms): 22 s on one H200.", "HSE06 electron–phonon couplings with the band edges in our DFT code (191 atoms): 111 s on one H100.", "DD-r²SCAN in our DFT code: both charges' relaxations, the points of both curves, and the searches for lower electronic states (191 atoms): 193 s on one H100.", "DD-r²SCAN relaxation of the perfect supercell, and band edges in the primitive cell, in our DFT code (190 atoms): 14 s on one H200.", "HISS in our DFT code: both charges' relaxations, the points of both curves, and the searches for lower electronic states (191 atoms): 185 s on one H100.", "HISS relaxation of the perfect supercell, and band edges in the primitive cell, in our DFT code (190 atoms): 28 s on one H200.", "r²SCAN in our DFT code: both charges' relaxations, the points of both curves, and the searches for lower electronic states (191 atoms): 607 s on 32 vCPUs (AMD EPYC 9755).", "r²SCAN relaxation of the perfect supercell, and band edges in the primitive cell, in our DFT code (190 atoms): 12 s on 32 vCPUs (AMD EPYC)."]}